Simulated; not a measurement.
{"formula": "Ge2VBr6", "space_group": "C2/m", "property": "one free layer's structure and bands, and the energy to peel it off the crystal", "method": {"name": "r²SCAN+U+rVV10 (U = 1 eV on V), with HSE06 for the gap that is marked so", "program": "dft", "known_error": "Layers with moments or a Hubbard U are all but untested against measurement, and in our tests of r²SCAN+rVV10 on others its exfoliation energies lay within the wide scatter of measurements for three crystals and 35% under the one measurement for a fourth, the gaps of 11 monolayers were on average a fifth narrower than tunnelling spectra give on a substrate (which itself narrows them), and the ionisation energies of three dichalcogenides were within 0.15 eV of the usual values on a substrate, so that with the narrow gaps their affinities came out 0.4 to 0.6 eV too large, while wide-gap BN's ionisation energy was 1.5 eV too small. Those tests were all without HSE06."}, "notes": ["The layer's gap and levels depend on the Hubbard U, and on the program: in our tests on three such layers, two programs' gaps differed by 0.03 to 0.5 eV.", "The layer's values leave out spin–orbit coupling.", "The free layer keeps the order of spins that it has within the crystal, and no other was tried.", "The shortest contact between the crystal's layers is Br–Br.", "The layer was relaxed with about 14 Å of vacuum between its images, keeping its symmetry, and wasn't tested for distortions or unstable vibrations. Its cell is converged to about 0.3% by its stress, with any steps made between relaxations in fixed cells.", "The space group and the ground state are the bulk crystal's, as are the sizes of the errors in the later notes, though their warnings about the method hold for the layer too.", "The remaining notes are on the crystal's structure and ground state.", "In our tests on five chlorides and bromides, the gap in r²SCAN with a U was up to 1.5 eV too narrow.", "r²SCAN+U+rVV10 can choose the wrong magnetic order, or give one to a crystal that really has none."], "caution": "Some of these results are doubtful; see the notes after them.", "values": {"exfoliation_energy_meV_per_Å2": 12.5, "exfoliation_energy_meV_per_atom": 56, "layer_band_gap_eV": 2.29, "layer_gap_is_direct": true, "layer_valence_top_at": "Γ", "layer_conduction_bottom_at": "Γ", "layer_band_gap_hse06_eV": 2.91, "layer_ionisation_energy_eV": 5.86, "layer_electron_affinity_eV": 3.57, "layer_magnetic_order": "ferromagnetic", "layer_net_moment_μB_per_formula_unit": 3.0, "layer_thickness_between_outermost_nuclei_Å": 3.31, "layer_strain_when_freed_percent": {"least": -0.2, "greatest": -0.1}, "layer_spacing_in_the_crystal_Å": 6.29, "shortest_contact_between_layers_Å": 3.82}, "structure": {"free_layer": {"layer_group_in_its_standard_setting": "c2/m11", "cell": {"a": 3.915, "b": 10.456, "gamma": 100.79}, "columns": ["element", "x", "y", "height_Å", "moment_within_its_sphere_μB"], "atoms": [["Ge", 0.6656, 0.3311, -0.004, 0.01], ["Ge", 0.3344, 0.6689, 0.004, 0.01], ["V", 0.0, 0.0, 0.0, 2.59], ["Br", 0.2189, 0.4378, -1.655, 0.0], ["Br", 0.8963, 0.7925, -1.57, 0.0], ["Br", 0.5523, 0.1045, -1.474, -0.01], ["Br", 0.4477, 0.8955, 1.474, -0.01], ["Br", 0.1037, 0.2075, 1.57, 0.0], ["Br", 0.7811, 0.5622, 1.655, 0.0]], "relaxed_in": "r²SCAN+U+rVV10 (U = 1 eV on V)"}, "bulk_crystal": {"cell": {"a": 16.924, "b": 3.919, "c": 7.811, "beta": 101.68}, "sites": [["Ge", "4i", 0.334, 0, 0.6718], ["V", "2a", 0, 0, 0], ["Br", "4i", 0.1596, 0, 0.0664], ["Br", "4i", 0.1587, 0, 0.5764], ["Br", "4i", 0.499, 0, 0.7663]], "relaxed_in": "r²SCAN+U+rVV10 (U = 1 eV on V)", "starting_structure": "a calculated one from the Alexandria database"}}, "ground_state": {"method": "r²SCAN+U+rVV10", "program": "dft", "energy_above_hull_meV_per_atom": 17, "magnetic_order": "ferromagnetic", "kind_of_order_is_decided_in_this_method": false}, "notes_on_the_results": {"notes": ["Where the edges lie is less sure than the gap, since other valleys may come close.", "In HSE06, by the DFT code, at the same positions and without spin–orbit coupling, the layer's gap is 2.91 eV. The crystal's gap in HSE06 is 2.63 eV.", "The remaining notes are on the crystal's structure and ground state.", "The magnetic order is undecided, since the lowest states are too close to rank with confidence.", "The gap depends on the order: in r²SCAN+U+rVV10 and on the same k-points, another state, with opposed spins and no net moment, has a gap that is 0.32 eV wider."]}, "run_times": {"this_property": ["r²SCAN+U+rVV10 single point, 7 runs (9 atoms, 90 k-points, spin-polarised): 6 to 18 s each on 16 vCPUs, summing to 79 s.", "r²SCAN+U+rVV10 single point, 2 runs (9 atoms, 18 k-points, spin-polarised, cell with vacuum): 28 s each on 4 vCPUs (Intel Xeon).", "r²SCAN+U+rVV10 relaxation in a fixed cell, 4 runs (9 atoms, 18 k-points, spin-polarised, cell with vacuum): from 11 s (4 steps) to 21 s (6 steps) on 16 vCPUs (Intel Xeon), summing to 69 s.", "r²SCAN+U+rVV10 single point with band energies, 2 runs (9 atoms, 18 k-points, spin-polarised, cell with vacuum): 16 s (bands at 6 k-points) and 26 s (bands at 51 k-points) on 16 vCPUs (Intel Xeon).", "HSE06 single point with band energies (9 atoms, 12 k-points, bands at 1 k-point, spin-polarised): 26 s on 32 vCPUs (Intel Xeon).", "HSE06 single point with band energies (9 atoms, 36 k-points, bands at 4 k-points, spin-polarised): 27 s on 16 vCPUs (Intel Xeon).", "Together these used 75 vCPU-minutes."]}}